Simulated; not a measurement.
{"formula": "BaYCl5", "space_group": "C2/c", "property": "band gap", "method": {"name": "HSE06, without phonons or spin–orbit coupling, but for the values that name the coupling", "program": "dft"}, "notes": ["HSE06's band edges were sought on its k-mesh, at points where the ground state's bands lie at or near their edges, and where its own levels pointed to a narrower gap. So a place that symmetry doesn't fix is usually taken from those bands, and is only rough.", "Coordinates of k are in the reciprocal axes of the conventional cell."], "caution": "The crystal's structure or ground state is in some doubt; see the notes after the results.", "structure": {"cell": {"a": 11.099, "b": 7.59, "c": 10.611, "beta": 111.57}, "sites": [["Ba", "4e", 0, 0.4842, 0.25], ["Y", "4a", 0, 0, 0], ["Cl", "4e", 0, 0.0609, 0.25], ["Cl", "8f", 0.1045, 0.3144, 1.022], ["Cl", "8f", 0.2169, 0.1559, 0.6313]], "relaxed_in": "r²SCAN+rVV10", "starting_structure": "a calculated one from the Materials Project"}, "values": {"band_gap_eV": 5.57, "gap_type": "indirect", "valence_top_at": "near k = (0.12, 0, 0.32)", "conduction_bottom_at": "zone-boundary point k = (0.5, 0.5, 0)", "least_direct_gap_eV": 5.6, "least_direct_gap_at": "zone-boundary point k = (0.5, 0.5, 0)", "band_gap_with_spin_orbit_eV": 5.57}, "ground_state": {"method": "r²SCAN+rVV10", "program": "dft", "energy_above_hull_meV_per_atom": 97, "band_gap_eV": 4.66, "magnetic_order": "none"}, "notes_on_the_results": {"notes": ["Spin–orbit coupling doesn't change the gap in r²SCAN on this structure, and so is taken not to change HSE06's.", "The remaining notes are on the crystal's structure and ground state.", "The crystal's relaxation moved far from the starting structure.", "The crystal lies 97 meV per atom above another structure of this formula, one from the Materials Project in space group C2/c too but with its atoms arranged differently."], "on_the_method": {"known_error": "In our tests on ten ionic halides to which it gave 4 to 6 eV, HSE06 was 1.1 to 2.6 eV narrower than the measured band gap."}}, "run_times": {"this_property": ["HSE06 single point with band energies (14 atoms, 16 k-points, bands at 5 k-points): 18 s on 16 vCPUs (Intel Xeon).", "r²SCAN single point, 2 runs (14 atoms): 8 s (30 k-points) and 17 s (96 k-points) on 4 vCPUs (Intel Xeon).", "r²SCAN single point with band energies, 3 runs (14 atoms, 30 k-points): from 7 s (bands at 44 k-points) to 13 s (bands at 30 k-points) on 16 vCPUs (Intel Xeon), summing to 31 s.", "r²SCAN+SOC single point with band energies (14 atoms, 30 k-points, with a search for the band edges over many further k-points): 86 s on 16 vCPUs (Intel Xeon).", "Together these used 38 vCPU-minutes.", "Of these, the runs added for a study of the band edges with spin–orbit coupling (methods run: r²SCAN, r²SCAN+SOC) used 33 vCPU-minutes.", "A calculation may also rest on runs that weren't added for it."]}}